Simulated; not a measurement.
{"what": "Modifying a surface, as before an etch: added Cl, on bare Ru(0001)", "coverage": "4 Cl atoms in the cell, which is 5.3 per nm², or 1/3 for each (1×1) cell of the unreconstructed face", "series": "The coverage changes, through 1, 3, 4, 6, 9 and 12 in the cell.", "method": "Plane-wave PAW DFT in our DFT code, with a smooth cutoff centred on 570 eV, a shifted 4×4 mesh, a dipole correction, and Gaussian smearing of 0.2 eV, extrapolated to zero. Slabs and gases were relaxed in r²SCAN+rVV10. RPBE and rev-vdW-DF2 are single points on the r²SCAN+rVV10 structures and lattice, and of those only rev-vdW-DF2 has dispersion. The cell keeps the untreated lattice, so a modified layer can be strained. Energies have no zero-point, thermal or spin–orbit terms, and none is a barrier. Each slab's energy had a search for lower electronic states, spin-polarised ones included. Each gas is the lowest of a few shapes, in each functional's own lowest spin, which needn't be the measured ground state.", "starting_surface": "Ru₆₀, over 75.6 Å². The slab was cut from the bulk crystal, with 5 atomic layers. The lowest 2 are held at the bulk's places.", "search": "Basin hopping with short anneals, on the learned potentials PET-MAD-XS and PET-MAD-S (1.6), which have no spin, tried 11,055 structures, with the added atoms on the surface, in its bonds and beneath it. The lowest structures with other added elements were also tried here, first on a learned potential. The surface's own atoms could move, but none was added or lost. A structure didn't count if a molecule had come off, if two like added atoms had bonded, if one lay among the held atoms, or if it stood over 6 Å above the starting top. DFT calculated 12 of them and relaxed 2, with PET-MAD-S choosing the optimiser's steps. DFT ranked them without spin, apart from the few that had a search for lower states. The lowest in this cell needn't be the real surface's form, nor one that it can reach.", "known_errors": "This kind's check against measurements passed for structures, and missed for energies and levels. In r²SCAN+rVV10, 25 bond lengths of adatoms on metals, Si and Ge were off by a mean 1.3% (0.03 Å), and the commonest site was right in all 30 layers, though for I on Ni(100) the lowest structure was a rebuilt one, and not the measured overlayer. It overbound H, O, Cl and I on metals by a mean 12% of the bond to the free atom (0.41 eV in 14 cases, against a mark of 8%), and by 28% in the four with a halogen. On those 14, rev-vdW-DF2 erred by 12% and RPBE by 5%. They take the lowest calculated coverage, which can be below the measured one. In r²SCAN+rVV10, eight changes of a work function, ionisation energy or electron affinity were off by a mean 38% (0.51 eV, against a mark of 25%), and 11 of 12 measured signs were right. The largest error was 87% (2.6 eV), for O on diamond, where the search found a rebuilt layer that the real surface needn't have. Against nine measured enthalpies of reactions among main-group gases, the bare electronic energies were off by a mean 2% (0.16 eV) in r²SCAN+rVV10, 8% in RPBE, 5% in rev-vdW-DF2 and 2% in HSE06. Against four of tungsten's fluorides, which also lack spin–orbit coupling, r²SCAN+rVV10 overbound by a mean 7% (0.9 eV). Removal energies haven't been checked against measurements, and aren't etch rates. They can jump by several eV between coverages, with how well the hole heals. Of about 1,600 whose remaining atoms another calculation also reached, a fifth were over 10% lower with the rest in its lowest known form. RPBE's removal energies can be far below the others'. In one test each on Si, TiN and HfO₂, relaxing the slabs in RPBE at its own volume raised them by 1, 5 and 19% (up to 0.65 eV), which closed under a fifth of that difference. A second search, twice as hard and from another seed, ended over 0.05 eV a cell above or below the first in 3 of 78 plain overlayers, and in 33 of 76 rebuilt layers. Those 33 differed by a median 3% of the mean reaction energy (0.04 eV), and four by over 10%. On the same structures and one k-point, VASP differed from our DFT code by a mean 0.7% in both 173 reaction energies (0.01 eV) and 100 removal energies (0.03 eV). We relaxed two coverages of N on this face again in r²SCAN+rVV10, on a slab with two more free layers. That raised their mean energies from N₂ by 7 and 18% (0.10 and 0.03 eV), and moved their changes of the work function by under 10%.", "lowest_structure_in_r²SCAN+rVV10": "The added atoms lie on the surface, and break none of its back bonds.", "reaction_energies_eV (negative is downhill)": [{"reaction": "1/2 Cl₂(g) → Cl(surface)", "mean_from_the_starting_surface": {"r²SCAN+rVV10": -2.86, "RPBE": -2.05, "rev-vdW-DF2": -2.58}, "methods_on_its_sign": "they agree", "mean_from_3_to_4_in_the_cell": {"r²SCAN+rVV10": -2.9, "RPBE": -2.06, "rev-vdW-DF2": -2.61}}, {"reaction": "Cl(g) → Cl(surface)", "mean_from_the_starting_surface": {"r²SCAN+rVV10": -4.17, "RPBE": -3.34, "rev-vdW-DF2": -3.99}, "methods_on_its_sign": "they agree"}, {"reaction": "HCl(g) → Cl(surface) + 1/2 H₂(g)", "mean_from_the_starting_surface": {"r²SCAN+rVV10": -1.9, "RPBE": -1.14, "rev-vdW-DF2": -1.72}, "methods_on_its_sign": "they agree"}], "taking_off_an_atom": {"about": "The energy to take one atom of the surface into the gas, alone or with ligands from within 5 Å. PET-MAD-S ranked up to 12 unlike atoms that have enough within that reach, mostly with only their own and the nearest others, and DFT relaxed what the easiest of those left behind. That had no further search, so each value is an upper bound on its reaction's energy in this cell. A lone atom was taken from a modified site. Bonds and moves are net changes, since a like atom can drop into the hole. Only these products were tried.", "from_this_surface": [{"leaves_as": "Ru(g)", "its_unpaired_electrons_in_r²SCAN+rVV10": 4, "energy_eV": {"r²SCAN+rVV10": 8.19, "RPBE": 7.12, "rev-vdW-DF2": 8.57}, "methods_on_the_sign": "they agree", "bonds_cut": {"Ru–Ru": 9, "Ru–Cl": 1}, "atoms_tried": 1, "largest_move_of_the_rest_Å": 0.11}, {"leaves_as": "RuCl₃(g)", "its_unpaired_electrons_in_r²SCAN+rVV10": 3, "energy_eV": {"r²SCAN+rVV10": 9.78, "RPBE": 7.08, "rev-vdW-DF2": 9.5}, "methods_on_the_sign": "they agree", "bonds_cut": {"Ru–Ru": 9, "Ru–Cl": 8}, "its_ligands": "It had 1 of its 3 ligands, and took 2 from other atoms.", "atoms_tried": 1, "largest_move_of_the_rest_Å": 0.07}, {"leaves_as": "RuCl₄(g)", "its_unpaired_electrons_in_r²SCAN+rVV10": 4, "energy_eV": {"r²SCAN+rVV10": 11.1, "RPBE": 7.74, "rev-vdW-DF2": 10.35}, "methods_on_the_sign": "they agree", "bonds_cut": {"Ru–Cl": 11, "Ru–Ru": 9}, "its_ligands": "It had 1 of its 4 ligands, and took 3 from other atoms.", "atoms_tried": 1, "largest_move_of_the_rest_Å": 0.06}], "from_the_starting_surface": [{"leaves_as": "Ru(g)", "its_unpaired_electrons_in_r²SCAN+rVV10": 4, "energy_eV": {"r²SCAN+rVV10": 8.33, "RPBE": 7.4, "rev-vdW-DF2": 8.71}, "methods_on_the_sign": "they agree", "bonds_cut": {"Ru–Ru": 9}, "atoms_tried": 1, "largest_move_of_the_rest_Å": 0.05}]}, "the_modified_layer": {"about": "All in r²SCAN+rVV10, as means over each group. For the surface's own atoms, two numbers are the values before and after the modification. Bonds are judged by distance. A back bond joins two of the starting surface's atoms, other than H and terminal groups, and counts as broken once it's 25% longer or another atom has gone into it. ICOHP (more negative for a stronger covalent bond, and not a bond energy) and the bond order ICOBI come from our DFT code's own, still provisional projection, and compare only between bonds of the same elements. Bader's charges are left out where their basins are in doubt. Löwdin's depend on the projection, and show only trends.", "added_atoms": [{"atoms": "4 Cl, bonded to 3 Ru, in an fcc hollow", "height_over_those_Å": 1.95, "Bader_charge_e": -0.49, "Löwdin_charge_e": -0.24, "Cl–Ru": {"length_Å": 2.484, "ICOHP_eV": -1.81, "ICOBI": 0.26}}], "lowest_and_highest_added_atom_over_the_starting_top_Å": [1.94, 1.94], "mean_distance_to_the_nearest_like_added_atom_Å": {"Cl": 4.67}, "the_surface's_atoms": [{"atoms": "12 Ru, bonded to 1 Cl of the added atoms", "rise_Å": -0.01, "Bader_charge_e": [-0.06, 0.12], "change_of_Löwdin_charge_e": 0.09, "back_bonds_an_atom": {"before": 9.0, "kept": 9.0}, "kept_back_bonds": {"to": "Ru", "length_Å": [2.656, 2.654], "ICOHP_eV": [-1.57, -1.51], "ICOBI": [0.358, 0.338]}}], "broken_back_bonds_in_the_cell": 0}, "levels_eV": {"work_function_before_and_after": {"r²SCAN+rVV10": [5.08, 4.97], "RPBE": [4.8, 4.71], "rev-vdW-DF2": [5.23, 5.02]}, "its_change": {"r²SCAN+rVV10": -0.11, "RPBE": -0.08, "rev-vdW-DF2": -0.21}}, "other_structures": {"others_that_r²SCAN+rVV10_relaxed_to_within_0.01_to_0.2_eV_a_cell": 1}, "structure": {"about": "Relaxed in r²SCAN+rVV10, in Cartesian Å, and without its 36 deepest atoms.", "cell": [[9.343, 0.0, 0.0], [-4.671, 8.091, 0.0], [0.0, 0.0, 28.0]], "added": ["Cl 2.34 6.74 12.39", "Cl -2.34 6.74 12.39", "Cl 4.67 2.70 12.39", "Cl 0.00 2.70 12.39"], "others": ["Ru -1.57 5.41 10.44", "Ru 0.80 6.74 10.44", "Ru 3.11 5.41 10.44", "Ru -3.88 6.74 10.44", "Ru 0.77 1.36 10.44", "Ru 3.13 2.70 10.44", "Ru 5.44 1.36 10.44", "Ru -1.54 2.70 10.44", "Ru -1.57 8.08 10.44", "Ru 3.11 8.08 10.44", "Ru 0.77 4.03 10.44", "Ru 5.44 4.03 10.44", "Ru -0.78 4.05 8.40", "Ru 3.89 4.05 8.40", "Ru 1.56 0.00 8.40", "Ru 6.23 0.00 8.40", "Ru -0.78 6.74 8.40", "Ru 3.89 6.74 8.40", "Ru 1.56 2.70 8.40", "Ru 6.23 2.70 8.40", "Ru 1.56 5.39 8.40", "Ru 6.23 5.39 8.40", "Ru 3.89 1.35 8.40", "Ru 8.56 1.35 8.40"]}, "run_times": ["r²SCAN+rVV10 relaxation of the starting surface in our DFT code, with other functionals' single points (60 atoms): 1,466 s on 16 vCPUs (AMD EPYC).", "r²SCAN+rVV10 relaxations of a gas in our DFT code, with other functionals' single points, 7 runs (1 to 5 atoms): 29 to 2,336 s each on 8 vCPUs (AMD EPYC).", "relaxations with the treatment undone, on the learned potential PET-MAD-S (1.6): 13 s on 32 vCPUs (Intel Xeon 6975P-C).", "r²SCAN+rVV10 relaxations of the surfaces that products leave behind, in our DFT code, with other functionals' single points, 2 runs (59 to 60 atoms): 719 to 2,278 s each on 32 vCPUs (AMD EPYC).", "basin hopping on the learned potentials PET-MAD-XS and PET-MAD-S (1.6), 2 runs (64 atoms): 632 to 729 s each on 16 vCPUs (AMD EPYC).", "r²SCAN+rVV10 relaxations of a coverage's candidates in our DFT code, with other functionals' single points (64 atoms): 1,304 s on 32 vCPUs (AMD EPYC).", "relaxations with a learned potential, and not DFT (64 atoms): 1 s on one shared H100."]}